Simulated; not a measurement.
{"formula": "CaCrNpO6", "space_group": "C2/c", "property": "effective masses", "method": {"name": "r²SCAN without spin–orbit coupling or phonons, as the bare bands' conductivity masses, averaged over each edge's carriers at 300 K", "program": "The DFT code and BoltzTraP2 26.3.1"}, "notes": ["A carrier's mass is the harmonic mean over directions.", "The distance to the next band is the least at one k-point, among the states within 0.1 eV of the edge.", "A density-of-states mass is that of one band with both spins which would hold as many carriers.", "The moments are held in their order, which a real crystal may have lost at 300 K. Another order, even of nearly the same energy, can halve or double a heavy mass.", "In reality an actinide's 5f bands are much changed by spin–orbit coupling and by correlation, which are left out, so the figures for any edge that is made of them are only a rough guide.", "Coordinates of k are in the reciprocal axes of the conventional cell.", "The remaining notes are on the crystal's structure and ground state.", "A partly filled 5f shell has several states in r²SCAN, and a calculation can end in one that is up to 0.1 eV per atom above the lowest, with another gap and another ranking of the magnetic orders. An order of the 5f electrons can distort a crystal far more here than it really does: in our tests it strained a cubic one by 3.5%.", "The ground state's moments on neptunium are the spins alone, without the orbital moments that spin–orbit coupling brings. The real moments on neptunium, and their order, may be quite different, or they may vanish.", "r²SCAN puts the filled 5f levels of neptunium too high and the empty ones too low, so the real gap may be much wider than r²SCAN's, as it was by 1.5 to 2 eV in our tests of three dioxides.", "r²SCAN can choose the wrong magnetic order, or give one to a crystal that really has none."], "caution": "Some of these results are doubtful; see the notes after them.", "structure": {"cell": {"a": 5.389, "b": 8.965, "c": 9.903, "beta": 91.3}, "sites": [["Ca", "4a", 0, 0, 0], ["Cr", "4e", 0, 0.3218, 0.25], ["Np", "4e", 0, 0.6663, 0.25], ["O", "8f", 0.1392, 0.4931, 0.3554], ["O", "8f", 0.1573, 0.1908, 0.3602], ["O", "8f", 0.1924, 0.1782, 0.8555]], "relaxed_in": "r²SCAN", "starting_structure": "a calculated one from the Alexandria database"}, "values": {"electron_mass_mₑ": 8.1, "electron_masses_by_direction_mₑ": {"along b": 4.8, "at 25° from the normal to the bc plane": 7.9, "at 3° from [10−1]": 29}, "electron_density_of_states_mass_mₑ": 6.6, "effective_density_of_conduction_states_at_300_K_per_cm3": 4.3e+20, "conduction_bottom_at": "zone-boundary point k = (0, 1, 0)", "distance_to_the_next_conduction_band_of_its_spin_eV": 0.0, "distance_to_the_conduction_bottom_of_the_other_spin_eV": 1.1, "hole_mass_mₑ": 3.5, "hole_masses_by_direction_mₑ": {"at 24° from a": 2.9, "along b": 3.1, "at 3° from [101]": 4.8}, "hole_density_of_states_mass_mₑ": 1.9, "effective_density_of_valence_states_at_300_K_per_cm3": 6.7e+19, "valence_top_at": "Γ", "distance_to_the_next_valence_band_of_its_spin_eV": 0.02, "distance_to_the_valence_top_of_the_other_spin_eV": 1.02}, "ground_state": {"method": "r²SCAN", "program": "dft", "energy_above_hull_meV_per_atom": 81, "magnetic_order": "ferromagnetic", "kind_of_order_is_decided_in_this_method": false}, "notes_on_the_results": {"notes": ["The gap of these bands, 0.58 eV, is well under HSE06's, 2.36, so their edges may be other states than the real ones, or have other shapes.", "The real crystal may be a metal, without these band edges.", "The remaining notes are on the crystal's structure and ground state.", "The crystal's relaxation began in space group P-31c with 18 atoms in the primitive cell, and didn't keep that symmetry.", "The magnetic order is undecided, since the lowest states are too close to rank with confidence.", "The gap depends on the order: in r²SCAN and on the same k-points, another state, with opposed spins and no net moment, has a gap that is 0.13 eV wider."], "on_the_method": {"known_error": "We have no test on magnets or on bands as narrow as its electrons' and holes', whose masses depend strongly on the functional, and whose real carriers often hop as small polarons."}}, "run_times": {"this_property": ["r²SCAN single point with band energies, 5 runs (18 atoms, 180 k-points, spin-polarised): from 38 s to 2.5 min (both of those: bands at 320 k-points) on 16 vCPUs, summing to 8.0 min.", "BoltzTraP2, band interpolation and Boltzmann transport (18 atoms, 8 bands, 356 irreducible k-points): 7 s on 4 vCPUs (AMD EPYC).", "Together these used 2.1 vCPU-hours."]}}